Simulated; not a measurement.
{"material": "amorphous Si₅₅Al₄₅ oxide", "nominal_atomic_percent": {"Al": 16.22, "O": 63.96, "Si": 19.82}, "how_its_cells_were_made": "The learned potential PET-MAD-S 1.6 cooled 6 melts of about 99 atoms (starting temperature 3900 to 4300 K) at 86 to 95 K/ps, with its pressure corrected to DFT's, to 45% of their starting temperature, and then to 300 K in a few ps. VASP, in r²SCAN+rVV10 without spin, then relaxed each glass's atoms and volume at 0 K. Springs kept the hot anions from pairing. So fast a quench leaves more disorder than a real glass has, and the composition may really crystallise or unmix.", "cell": "Number 3 of 6. One cell's values scatter about the glass's.", "atoms_in_the_cell": {"Al": 16, "O": 62, "Si": 19}, "structure": {"method": "A learned potential's quench, last relaxed in r²SCAN+rVV10 by our DFT code.", "cubic_cell_side_angstrom": 10.892, "positions_angstrom": {"Al": [[1.77, 3.77, 5.61], [2.5, 10.58, 1.79], [3.72, 2.74, 1.14], [6.21, 3.8, 10.87], [1.03, 3.48, 2.82], [4.72, 8.3, 2.19], [3.88, 6.86, 7.88], [8.24, 7.17, 3.65], [3.16, 8.95, 6.48], [7.93, 9.59, 4.7], [1.6, 0.45, 4.79], [5.7, 7.87, 5.26], [4.21, 5.69, 1.16], [7.36, 6.01, 0.97], [8.85, 3.44, 10.23], [3.64, 2.33, 4.16]], "O": [[9.84, 3.96, 8.94], [1.23, 7.12, 2.94], [7.95, 9.94, 0.32], [3.03, 1.13, 1.08], [3.1, 4.5, 0.55], [0.06, 6.17, 8.02], [8.08, 2.06, 7.17], [4.09, 9.92, 2.57], [3.43, 7.23, 1.56], [3.33, 9.0, 4.77], [5.59, 3.04, 1.55], [5.56, 8.33, 0.71], [2.8, 3.01, 2.75], [5.28, 1.81, 3.75], [6.16, 3.89, 6.85], [3.64, 9.54, 10.11], [3.68, 3.67, 5.44], [2.27, 7.65, 7.43], [0.66, 4.29, 1.32], [7.91, 4.45, 0.44], [5.55, 1.73, 8.03], [5.32, 7.4, 3.56], [9.51, 0.4, 2.26], [1.4, 10.28, 6.16], [7.89, 10.55, 6.13], [10.43, 2.64, 2.96], [8.38, 7.34, 0.67], [1.07, 4.76, 4.21], [1.35, 6.59, 0.29], [4.38, 7.14, 9.49], [4.71, 2.93, 10.3], [5.81, 9.74, 4.67], [9.75, 6.37, 3.77], [3.39, 0.57, 4.56], [7.51, 7.84, 5.14], [3.35, 1.09, 9.3], [1.08, 10.67, 3.18], [9.32, 2.23, 0.46], [5.74, 5.52, 0.33], [9.72, 9.72, 4.34], [8.05, 0.03, 8.79], [5.45, 5.82, 5.28], [7.19, 3.26, 9.34], [1.34, 10.35, 8.8], [7.16, 6.07, 2.76], [7.8, 2.2, 2.69], [7.83, 8.77, 2.82], [1.63, 2.2, 4.87], [4.68, 7.89, 6.69], [4.48, 5.17, 2.77], [1.39, 4.53, 9.56], [3.94, 5.23, 7.39], [0.95, 3.94, 7.06], [10.13, 8.98, 1.76], [5.93, 0.58, 10.34], [3.67, 10.16, 7.55], [6.2, 9.12, 9.29], [10.15, 0.41, 7.35], [10.72, 8.68, 7.42], [1.79, 9.14, 1.18], [0.72, 6.96, 5.54], [6.44, 4.08, 3.92]], "Si": [[0.3, 4.59, 8.37], [4.88, 1.52, 9.5], [4.84, 4.6, 6.24], [4.31, 10.15, 4.2], [6.78, 2.75, 7.81], [4.93, 8.52, 10.11], [7.06, 10.35, 9.92], [8.55, 8.81, 1.31], [0.42, 6.32, 4.09], [0.66, 7.33, 7.11], [6.34, 2.76, 3.01], [2.96, 10.46, 8.95], [9.29, 1.98, 2.05], [1.8, 7.59, 1.49], [0.41, 10.2, 7.47], [8.52, 0.49, 7.31], [1.54, 4.97, 0.2], [5.75, 5.58, 3.62], [10.37, 10.13, 2.93]]}}, "density": {"method": "The volume that VASP's r²SCAN+rVV10 gave after the learned potential's quench.", "known_error": "It was 4% from the measured density (root mean square) in 45 oxide glasses and dense films.", "g_per_cm3": 2.51}, "thermal_conductivity": {"method": "Calculated by the harmonic theory of Allen and Feldman, in r²SCAN+rVV10 without spin, by our plane-wave PAW DFT code. That relaxed the cell's atoms again at its volume, to 0.003 eV/Å, and found its force constants by perturbation theory, at 500 eV and Γ. They were interpolated to 4×4×4 wavevectors, with the long-ranged forces of the Born charges. A mode's diffusivity sums its couplings to the others by the heat flux, and we gave that sum's delta function a Gaussian's standard deviation of 1.6 meV, which is four spacings of the lower half of the modes. The modes have Bose–Einstein statistics, and the structure is frozen at every temperature. Anharmonicity, the long free paths of sound waves, any electrons' heat and a film's interfaces are left out.", "known_error": "It usually reads low, and it failed its check on films. For about 55 bulk oxide glasses at room temperature, it gave a median 0.8 of the measured value, and 0.65 to 1.1 for eight in ten. About a quarter of those were measured as diffusivities, which we multiplied by our own heat capacities. For 19 oxide and nitride films the median was 0.8 too, but that range was 0.5 to 1.6, and it predicted the changes between one laboratory's films no better than assuming none. In–Zn and In–Ga–Zn oxides read 0.45 to 0.75, and no oxide of Hf or Zr could be checked. Other temperatures are nearly unchecked, and the cold values can be much lower still, as Si₃N₄'s was at 100 K.", "at_300_k_w_per_m_k": 0.957, "along_x_y_and_z_at_300_k_w_per_m_k": [0.975, 0.933, 0.963], "by_temperature_w_per_m_k": {"100 K": 0.424, "150 K": 0.622, "200 K": 0.768, "250 K": 0.876, "300 K": 0.957, "400 K": 1.07, "500 K": 1.13, "600 K": 1.18}}, "dielectric_response": {"method": "Perturbation theory in r²SCAN+rVV10 by our DFT code, on a shifted 2×2×2 mesh, with the ions' part from the harmonic modes at Γ. One soft mode can dominate that part in a cell.", "known_error": "These weren't themselves checked against measurements. In 356 oxide cells both constants were a median 2% above those of a method in VASP, whose static constant erred by about 25% against measured oxides. That one was 1.6 to 1.8 times too high for five of nine films with much La or Zr, and only 0.4 to 0.6 of the four highest measured constants, those of Nb₂O₅, SrTa₂O₆, LaLuO₃ and a bismuth borate.", "electronic_dielectric_constant": 2.36, "static_dielectric_constant": 5.42, "mean_born_charges_e": {"Al": 2.68, "O": -1.67, "Si": 3.2}}, "run_times": ["r²SCAN+rVV10 relaxation, perturbation theory with a field and Allen–Feldman sums in our DFT code (97 atoms): 413 s on 16 vCPUs (AMD EPYC)."]}